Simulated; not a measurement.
{"formula": "CaNi2O4", "space_group": "P-1", "property": "orbital make-up of the electronic states", "method": {"name": "r²SCAN+U (U = 2.4 eV on Ni), with Löwdin's projections of the states", "program": "our DFT code", "known_error": "In our tests on eleven compounds of Cr to Ni, VASP's U, which acts on other orbitals than our DFT code's, gave the d states 1 to 9 points more of the valence edge, in one made the lowest empty state another band's, and moved the d states' centre up by up to 0.4 eV and the anion's p down by up to 0.6 in the five where those were compared, while another choice of orbitals often changes a share by 10 to 60% of itself."}, "notes": ["Our DFT code projects the states on free atoms' orbitals, made orthogonal by Löwdin's method, and our own script averages over energy, so counts and shares are approximate.", "A shell's centre is the mean energy of the middle 80% of its filled states, over all its element's atoms, and its marks are the means around their 10% and 90% points. Its count includes its share of the bonds, so a formally empty shell has one too.", "What a shell has below the lowest energy that is counted, as in the 2s bands of N, O and F, is left out, so its count can be short.", "Energies are from the valence-band top, and states are counted down to −12 eV. A shell may have gaps between its marks, so its centre is a mean and needn't be a level. Weight in a distant band can pull a mark far out, and the centre too.", "The U lowers the filled states of the shell that it acts on and raises the empty ones, so these figures depend on its size.", "The shares of the highest filled and the lowest empty state are means over any states that are degenerate with them. Those within 0.3 eV can differ, since a flatter band nearby can outweigh that state.", "The rest of the states lies in shells that aren't named, such as most elements' outer s, or in no orbital, as between the atoms. Most metals' empty p shells aren't projected on, so their neighbours' counts and shares take in part of that weight.", "The empty d shell of Ca is projected on for the shares, and not for the counts.", "The d shell of Ca is wide enough to take in part of the neighbours' states, so its weight in the filled states can be too high.", "The remaining notes are on the crystal's structure and ground state.", "In our tests on oxides, the gap in r²SCAN with a U missed measured ones by 0.5 eV on average, and was about as often too wide as too narrow.", "r²SCAN+U can choose the wrong magnetic order, or give one to a crystal that really has none.", "With a U, an order of the d orbitals can distort a crystal far more than it really does."], "caution": "The crystal's structure or ground state is in some doubt; see the notes after the results.", "values": {"filled_shells": {"Ni 3d": {"electrons_per_atom": 8.1, "centre_eV": -3.54, "lower_mark_eV": -5.7, "upper_mark_eV": -1.4}, "O 2p": {"electrons_per_atom": 5.1, "centre_eV": -3.13, "lower_mark_eV": -5.6, "upper_mark_eV": -0.9}}, "shares_within_0.3_eV_of_the_valence_band_top_percent": {"O 2p": 68, "Ni 3d": 28, "Ca 3d": 1, "the rest": 2}, "shares_within_0.3_eV_of_the_conduction_band_bottom_percent": {"O 2p": 49, "Ni 3d": 43, "Ca 3d": 2, "the rest": 5}, "shares_of_the_highest_filled_state_percent": {"O 2p": 70, "Ni 3d": 28, "the rest": 2}, "shares_of_the_lowest_empty_state_percent": {"O 2p": 47, "Ni 3d": 44, "Ca 3d": 2, "the rest": 7}}, "structure": {"cell": {"a": 3.089, "b": 4.858, "c": 5.517, "alpha": 97.78, "beta": 103.22, "gamma": 94.36}, "sites": [["Ca", "1a", 0, 0, 0], ["Ni", "2i", 0.2543, 0.7446, 0.4971], ["O", "2i", 0.1281, 0.3865, 0.3118], ["O", "2i", 0.3793, 0.0999, 0.7013]], "relaxed_in": "r²SCAN+U (U = 2.4 eV on Ni)", "starting_structure": "a calculated one from the Alexandria database"}, "ground_state": {"method": "r²SCAN+U", "program": "our DFT code", "energy_above_hull_meV_per_atom": 52, "magnetic_order": "antiferromagnetic"}, "notes_on_the_results": {"notes": ["The remaining notes are on the crystal's structure and ground state.", "The crystal's relaxation began in space group C2/m with 7 atoms in the primitive cell, and didn't keep that symmetry.", "Another structure of this formula, one from the Materials Project in space group Pnma, lies 42 meV per atom below the crystal.", "The electrons with a U may settle in several states, and this is the lowest that a search found in this cell."]}, "run_times": {"this_property": ["Our DFT code, r²SCAN+U single point with density of states, 2 runs (14 atoms, 6×6×6 k-mesh, 11×11×11 k-mesh for the density of states, spin-polarised): 2.0 to 2.4 min each on 16 vCPUs (AMD EPYC).", "Of these, the runs added for the analysis of the shells (methods run: r²SCAN+U) used 32 vCPU-minutes.", "Of these, the runs added for the analysis of the band edges (methods run: r²SCAN+U) used 38 vCPU-minutes.", "A calculation may also rest on runs that weren't added for it."]}}